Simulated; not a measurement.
{"material": "Im-3m Nb(100) on Fm-3m PrH₂(111)", "family": "joints between two conductors", "design": {"substrate": "PrH2", "film": "Nb", "fit": 1}, "method": "One abrupt interface between two stoichiometric slabs in vacuum, at 0 K, with the film strained to the substrate. Indices are on the axes of each space group's standard setting. Each crystal was relaxed beforehand in r²SCAN+rVV10 in VASP. The learned potential PET-MAD ranked its faces and endings, and with D3 chose the arrangement, and but for magnetic metals and some other magnets set the film's thinning and inner displacements and each slab's far face, which DFT holds as they are. r²SCAN+rVV10 in our DFT code (PAW, 480 eV, dipole correction) relaxed up to 6 Å on each side of the interface, and the same atoms of each slab alone, for up to three pairs of endings. The values are those of the pair with the highest work of separation less the cost of its two cuts, which is the potential's less what the bare slabs gain in DFT.", "check_against_measurements": {"summary": "The works were compared with published values for 30 pairs. The 6 pairs of solid elements, whose values rest on estimated surface energies, were 0.27 J/m² off (root mean square), but the 24 of a metal on a carbide, nitride or boride, mostly measured as liquid drops and then raised by 28% (the median by which the solid metals' calculated surface energies exceed their liquids' measured surface tensions), were 1.3 J/m² too high on average, and their differences hardly beat predicting none (1.15 against 1.26 J/m²). The work functions of 41 faces, nearly all of elements, were 0.31 eV off, and 0.11 eV too low on average. Works between other compounds, and the distance, are unchecked. About a fifth of the library was added after this comparison: most of its magnets, ordered alloys and semimetals, every crystal of over 24 atoms, and those with Pr, Nd or a noble gas.", "properties": {"work of separation": {"bar": "missed, with an error in a change of 1.18 J/m², against a bar of 0.45 and 1.44 for predicting no change", "least_change_taken_as_resolved": "1.45 J/m²"}, "contact potential": {"bar": "missed, with an error in a change of 0.41 eV, against a bar of 0.30 and 0.82 for predicting no change", "least_change_taken_as_resolved": "0.45 eV"}}}, "warnings": ["The 4f electrons of Pr are held in the core, as for a trivalent atom, by pslibrary's PAW files with an added f projector that was set by agreement with VASP.", "Nothing tests how far the two crystals would react in time, or whether this interface could be grown. Other faces, endings or oxygen contents can give very different values."], "substrate": {"formula": "PrH2", "space_group": "Fm-3m", "lattice_lengths_A": [5.542, 5.542, 5.542], "face": "(111)", "cells_in_the_ending": 1, "outer_planes_before_relaxing": "H, Pr at 0.8 Å, H at 1.6 Å", "on_the_relaxed_bare_face": "each element's outermost atom lies at a depth of 0.0 Å for H and 0.9 Å for Pr", "bare_work_function_eV": 2.88}, "film": {"formula": "Nb", "space_group": "Im-3m", "lattice_lengths_A": [3.294, 3.294, 3.294], "face": "(100)", "cells_in_the_ending": 1, "outer_planes_before_relaxing": "Nb, Nb at 1.6 Å", "note": "The lattice lengths are the unstrained crystal's, and the bare levels the strained film's.", "bare_work_function_eV": 3.59}, "fit": "6 cells of Nb(100) on 5 of PrH₂(111), with [010] along [1-21], in 66.5 Å² and 102 atoms; the film is strained by +3.0% and −0.9% in the plane and −1.1% along its normal", "values": {"work_of_separation_J_per_m2": 2.21, "shortest_distance_across_A": 1.97, "contact_potential_eV": 0.71}, "standard_errors": {}, "definitions": {"work_of_separation_J_per_m2": "The energy to part the interface into two relaxed slabs, with the film still strained.", "shortest_distance_across_A": "The shortest distance between an atom of the substrate and one of the film.", "contact_potential_eV": "The film's work function less the substrate's, on the bare faces that join."}, "search": ["the learned potential PET-MAD, with D3's dispersion, relaxed 32 placings, and has a work of separation of 2.24 J/m² for this one", "PrH₂ ends, before relaxing and in one cell of its face, in H, Pr at 0.8 Å, H at 1.6 Å", "the potential has no spin, and was given La in place of Pr"], "other_endings": [], "bonding": "shortest distance across 1.97 Å (Nb–H, the film's atom first); contacts within 1.17 times their covalent radii and 0.7 Å of both atoms' shortest: Nb–H 9.0 per nm² at 1.97–2.13 Å, Nb–Pr 1.5 per nm² at 4.12 Å", "structure": {"cell_A": [[0.0, 6.787, 0.0], [-9.796, -3.393, 0.0], [0.0, 0.0, 35.84]], "symbols": "H Pr H H Pr H H Pr H H Pr H H Pr H H Pr H H Pr H H Pr H H Pr H H Pr H H Pr H H Pr H H Pr H H Pr H H Pr H H Pr H H Pr H H Pr H H Pr H H Pr H Nb Nb Nb Nb Nb Nb Nb Nb Nb Nb Nb Nb Nb Nb Nb Nb Nb Nb Nb Nb Nb Nb Nb Nb Nb Nb Nb Nb Nb Nb Nb Nb Nb Nb Nb Nb Nb Nb Nb Nb Nb Nb", "substrate_atoms": 60, "positions_from_the_learned_potential_A": [[-7.84, 2.26, 6.5], [-3.92, -0.0, 7.45], [-5.89, 1.13, 8.22], [-3.92, 0.0, 9.79], [-5.88, 1.13, 10.67], [-7.84, 2.26, 11.53], [-5.88, 1.13, 13.11], [-7.83, 2.26, 13.96], [-3.92, -0.0, 14.82], [-7.8, 2.28, 16.36], [-7.94, -0.03, 17.22], [-6.03, 1.14, 17.92], [-3.92, 2.26, 6.5], [-0.0, 6.78, 7.45], [-1.97, 1.13, 8.22], [-0.0, 0.0, 9.79], [-1.96, 1.13, 10.67], [-3.92, 2.26, 11.53], [-1.96, 1.13, 13.11], [-3.91, 2.26, 13.95], [-9.79, 3.39, 14.82], [-3.84, 2.22, 16.35], [-4.0, 0.01, 17.32], [-1.95, 1.27, 18.39], [-5.88, -1.13, 6.5], [-1.96, 3.39, 7.45], [-3.93, 4.52, 8.22], [-1.96, 3.39, 9.79], [-3.92, 4.52, 10.67], [-5.88, -1.13, 11.53], [-3.91, 4.53, 13.12], [-5.86, -1.13, 13.96], [-1.96, 3.4, 14.78], [-5.9, -1.11, 16.36], [-5.75, 3.36, 17.22], [-3.86, 4.56, 17.91], [-0.0, 2.26, 6.5], [-5.88, 3.39, 7.45], [-7.85, -2.27, 8.22], [-5.88, 3.39, 9.79], [-7.84, -2.26, 10.67], [0.0, 2.26, 11.53], [-7.83, -2.26, 13.11], [-9.79, -1.14, 13.95], [-5.87, 3.39, 14.77], [-0.06, 2.22, 16.34], [-9.68, 3.4, 17.32], [-7.66, -2.26, 17.91], [-1.96, 5.66, 6.5], [-7.84, -0.0, 7.45], [-0.01, 4.52, 8.22], [-7.84, 0.0, 9.79], [-9.8, 1.13, 10.67], [-1.96, 5.66, 11.53], [-0.0, 4.53, 13.12], [-1.95, 5.66, 13.98], [-7.83, -0.0, 14.76], [-1.95, 5.75, 16.41], [-1.95, 3.41, 17.24], [-0.04, 4.55, 17.91], [-3.55, 1.48, 29.34], [-1.92, 3.18, 27.9], [-0.28, 1.49, 26.24], [-1.91, 3.19, 24.6], [-0.29, 1.48, 22.99], [-1.93, 3.19, 21.34], [-0.43, 1.52, 19.86], [-3.55, 4.88, 29.34], [-1.92, -0.21, 27.9], [-0.28, 4.88, 26.24], [-1.91, -0.21, 24.6], [-0.27, 4.88, 22.99], [-1.93, -0.25, 21.35], [-0.23, 4.83, 19.88], [-6.82, 1.48, 29.34], [-5.18, 3.18, 27.9], [-3.55, 1.49, 26.24], [-5.18, 3.19, 24.6], [-3.55, 1.48, 22.99], [-5.24, 3.19, 21.29], [-3.48, 1.52, 19.87], [-6.82, -1.91, 29.34], [-5.18, -0.21, 27.9], [-3.55, 4.88, 26.24], [-5.18, -0.21, 24.6], [-3.57, 4.88, 22.99], [-5.18, -0.22, 21.29], [-3.65, 4.83, 19.88], [-0.29, 4.88, 29.34], [-8.45, 3.18, 27.9], [-6.81, 1.49, 26.24], [-8.45, 3.19, 24.6], [-6.8, 1.49, 22.96], [-8.48, 3.18, 21.3], [-6.74, 1.47, 19.77], [-0.29, 1.48, 29.34], [-8.45, -0.21, 27.9], [-6.81, -1.9, 26.24], [-8.45, -0.21, 24.6], [-6.84, -1.91, 22.96], [-8.43, -0.21, 21.29], [-6.97, -1.93, 19.77]], "relaxed_positions_A": [[-7.84, 2.26, 6.5], [-3.92, -0.0, 7.45], [-5.89, 1.13, 8.22], [-3.92, 0.0, 9.79], [-5.88, 1.13, 10.67], [-7.84, 2.26, 11.53], [-5.87, 1.15, 13.07], [-7.84, 2.28, 13.87], [-3.92, 0.02, 14.72], [-7.81, 2.29, 16.26], [-7.92, -0.03, 17.06], [-6.02, 1.17, 17.81], [-3.92, 2.26, 6.5], [-0.0, 6.78, 7.45], [-1.97, 1.13, 8.22], [-0.0, 0.0, 9.79], [-1.96, 1.13, 10.67], [-3.92, 2.26, 11.53], [-1.96, 1.13, 13.08], [-3.9, 2.27, 13.88], [-9.79, 3.41, 14.72], [-3.85, 2.22, 16.28], [-4.02, -0.02, 17.15], [-1.95, 1.3, 18.36], [-5.88, -1.13, 6.5], [-1.96, 3.39, 7.45], [-3.93, 4.52, 8.22], [-1.96, 3.39, 9.79], [-3.92, 4.52, 10.67], [-5.88, -1.13, 11.53], [-3.91, 4.54, 13.08], [-5.87, -1.11, 13.88], [-1.96, 3.4, 14.74], [-5.89, -1.1, 16.26], [-5.78, 3.37, 17.06], [-3.9, 4.56, 17.78], [-0.0, 2.26, 6.5], [-5.88, 3.39, 7.45], [-7.85, -2.27, 8.22], [-5.88, 3.39, 9.79], [-7.84, -2.26, 10.67], [0.0, 2.26, 11.53], [-7.83, -2.24, 13.07], [-9.8, -1.12, 13.88], [-5.87, 3.41, 14.66], [-0.06, 2.22, 16.28], [-9.69, 3.37, 17.13], [-7.7, -2.24, 17.79], [-1.96, 5.66, 6.5], [-7.84, -0.0, 7.45], [-0.01, 4.52, 8.22], [-7.84, 0.0, 9.79], [-9.8, 1.13, 10.67], [-1.96, 5.66, 11.53], [-0.01, 4.54, 13.07], [-1.96, 5.67, 13.92], [-7.84, 0.01, 14.66], [-1.96, 5.75, 16.36], [-1.96, 3.42, 17.18], [-0.01, 4.55, 17.78], [-3.55, 1.48, 29.31], [-1.91, 3.18, 27.87], [-0.28, 1.48, 26.22], [-1.91, 3.18, 24.57], [-0.31, 1.45, 22.98], [-1.93, 3.19, 21.29], [-0.46, 1.58, 19.84], [-3.55, 4.87, 29.31], [-1.91, -0.22, 27.87], [-0.28, 4.88, 26.22], [-1.91, -0.21, 24.57], [-0.28, 4.88, 22.9], [-1.93, -0.34, 21.24], [0.03, 4.68, 19.74], [-6.81, 1.48, 29.31], [-5.18, 3.18, 27.87], [-3.54, 1.48, 26.22], [-5.18, 3.18, 24.57], [-3.54, 1.44, 22.98], [-5.27, 3.17, 21.34], [-3.43, 1.57, 19.86], [-6.81, -1.92, 29.31], [-5.18, -0.22, 27.87], [-3.54, 4.88, 26.22], [-5.18, -0.21, 24.57], [-3.56, 4.88, 22.9], [-5.18, -0.24, 21.28], [-3.89, 4.69, 19.75], [-0.28, 4.87, 29.31], [-8.44, 3.18, 27.87], [-6.81, 1.48, 26.22], [-8.44, 3.18, 24.57], [-6.79, 1.48, 22.96], [-8.49, 3.16, 21.3], [-6.6, 1.47, 19.69], [-0.28, 1.48, 29.31], [-8.44, -0.22, 27.87], [-6.81, -1.91, 26.22], [-8.44, -0.21, 24.57], [-6.84, -1.91, 22.96], [-8.38, -0.22, 21.34], [-7.15, -1.99, 19.68]], "largest_force_eV_per_A": 0.063}, "run_times": ["structure search with the learned potential PET-MAD and D3 (102 atoms): 168 s on 16 vCPUs (AMD EPYC).", "r²SCAN+rVV10 relaxation of a slab in our DFT code, 3 runs (42 to 102 atoms): 37 to 221 s each on 16 vCPUs (AMD EPYC).", "r²SCAN+rVV10 single point of a slab in our DFT code, 3 runs (42 to 102 atoms): 60 to 186 s each on 16 vCPUs (AMD EPYC)."]}